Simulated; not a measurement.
{"formula": "C4H7N3O4S", "space_group": "P2_1/c", "property": "electric field gradients and quadrupole couplings", "method": {"name": "r²SCAN+rVV10", "program": "dft", "known_error": "In our tests on 74 crystals, 83 quadrupole couplings of various elements lay typically 10% from the measured ones, and within 25% four times in five, though small ones can be far off."}, "notes": ["The gradients are for atoms at rest. Vzz is the tensor's principal value of largest size. A coupling is the size of eQVzz/h, for the isotope's tabulated quadrupole moment Q (Stone, IAEA, INDC(NDS)-0833, 2021). A site's number counts its element's sites in the structure's order.", "Our tests had no ²H, and no ¹⁴N in a molecule. Where water or a CH₃, NH₃ or NH₄ group turns, a measured coupling is an average, and can be far smaller.", "The remaining notes are on the crystal's structure and ground state.", "In a crystal of molecules, the gap in r²SCAN+rVV10 was typically 35 to 45% narrower than by G₀W₀ in our tests."], "caution": "Some of these results are doubtful; see the notes after them.", "structure": {"cell": {"a": 7.963, "b": 5.025, "c": 18.677, "beta": 112.5}, "sites": [["C", "4e", 0.0409, 0.2124, 0.4226], ["C", "4e", 0.2013, 0.6648, 0.9081], ["C", "4e", 0.2749, 0.0474, 0.5286], ["C", "4e", 0.3084, 0.6579, 0.9854], ["H", "4e", 0.0073, 0.5085, 0.1809], ["H", "4e", 0.1168, 0.479, 0.5729], ["H", "4e", 0.1732, 0.6205, 0.6657], ["H", "4e", 0.212, 0.6898, 0.3674], ["H", "4e", 0.3557, 0.0668, 0.59], ["H", "4e", 0.4131, 0.8033, 0.0126], ["H", "4e", 0.4476, -0.0333, 0.2803], ["O", "4e", 0.1332, 0.104, 0.7731], ["O", "4e", 0.3218, 0.0205, 0.2767], ["O", "4e", 0.3508, 0.0681, 0.7124], ["O", "4e", 0.4575, 0.0829, 0.8536], ["N", "4e", 0.0711, 0.0198, 0.378], ["N", "4e", 0.0907, 0.6128, 0.6088], ["N", "4e", 0.1448, 0.2274, 0.4989], ["S", "4e", 0.3185, 0.1639, 0.7806]], "relaxed_in": "r²SCAN+rVV10", "starting_structure": "a measured one from the Crystallography Open Database"}, "values": {"sites": {"C1": {"Vzz_1e21_V_per_m2": 2.15, "asymmetry": 0.79}, "C2": {"Vzz_1e21_V_per_m2": -4.21, "asymmetry": 0.94}, "C3": {"Vzz_1e21_V_per_m2": 4.63, "asymmetry": 0.54}, "C4": {"Vzz_1e21_V_per_m2": 2.06, "asymmetry": 0.2}, "H1": {"Vzz_1e21_V_per_m2": 2.46, "asymmetry": 0.2, "isotope": "2H", "quadrupole_coupling_size_MHz": 0.17, "highest_NQR_line_MHz": 0.136}, "H2": {"Vzz_1e21_V_per_m2": 2.88, "asymmetry": 0.2, "isotope": "2H", "quadrupole_coupling_size_MHz": 0.199, "highest_NQR_line_MHz": 0.159}, "H3": {"Vzz_1e21_V_per_m2": 3.39, "asymmetry": 0.18, "isotope": "2H", "quadrupole_coupling_size_MHz": 0.234, "highest_NQR_line_MHz": 0.186}, "H4": {"Vzz_1e21_V_per_m2": 2.67, "asymmetry": 0.06, "isotope": "2H", "quadrupole_coupling_size_MHz": 0.184, "highest_NQR_line_MHz": 0.141}, "H5": {"Vzz_1e21_V_per_m2": 2.73, "asymmetry": 0.05, "isotope": "2H", "quadrupole_coupling_size_MHz": 0.189, "highest_NQR_line_MHz": 0.144}, "H6": {"Vzz_1e21_V_per_m2": 2.92, "asymmetry": 0.06, "isotope": "2H", "quadrupole_coupling_size_MHz": 0.202, "highest_NQR_line_MHz": 0.154}, "H7": {"Vzz_1e21_V_per_m2": 2.35, "asymmetry": 0.16, "isotope": "2H", "quadrupole_coupling_size_MHz": 0.163, "highest_NQR_line_MHz": 0.128}, "O1": {"Vzz_1e21_V_per_m2": 12.8, "asymmetry": 0.05, "isotope": "17O", "quadrupole_coupling_size_MHz": 7.93, "highest_NQR_line_MHz": 2.38}, "O2": {"Vzz_1e21_V_per_m2": 14.0, "asymmetry": 0.92, "isotope": "17O", "quadrupole_coupling_size_MHz": 8.65, "highest_NQR_line_MHz": 2.32}, "O3": {"Vzz_1e21_V_per_m2": 13.1, "asymmetry": 0.13, "isotope": "17O", "quadrupole_coupling_size_MHz": 8.11, "highest_NQR_line_MHz": 2.42}, "O4": {"Vzz_1e21_V_per_m2": 12.4, "asymmetry": 0.08, "isotope": "17O", "quadrupole_coupling_size_MHz": 7.7, "highest_NQR_line_MHz": 2.31}, "N1": {"Vzz_1e21_V_per_m2": 3.6, "asymmetry": 0.94, "Vzz_axis": "at 80° to the line to its nearest atom, an H", "isotope": "14N", "quadrupole_coupling_size_MHz": 1.78, "highest_NQR_line_MHz": 1.75}, "N2": {"Vzz_1e21_V_per_m2": -6.7, "asymmetry": 0.47, "Vzz_axis": "at 88° to the line to its nearest atom, an H", "isotope": "14N", "quadrupole_coupling_size_MHz": 3.31, "highest_NQR_line_MHz": 2.88}, "N3": {"Vzz_1e21_V_per_m2": -7.89, "asymmetry": 0.19, "Vzz_axis": "at 54° to its shortest bond (to C)", "isotope": "14N", "quadrupole_coupling_size_MHz": 3.9, "highest_NQR_line_MHz": 3.11}, "S": {"Vzz_1e21_V_per_m2": 5.33, "asymmetry": 0.36, "isotope": "33S", "quadrupole_coupling_size_MHz": 8.94, "highest_NQR_line_MHz": 4.56}}}, "ground_state": {"method": "r²SCAN+rVV10", "program": "dft", "energy_above_hull_meV_per_atom": 146, "magnetic_order": "none"}, "notes_on_the_results": {"notes": ["By Löwdin's projections, N1's p orbital along the axis of Vzz holds 1.18 electrons, and the two across it 1.39 each on average; N2's p orbital along the axis of Vzz holds 1.61 electrons, and the two across it 1.29 each on average; N3's p orbital along the axis of Vzz holds 1.58 electrons, and the two across it 1.19 each on average. These counts move charge from anions to cations, so they compare only between sites with like neighbours, and to about 0.03 electron. In our tests such counts followed large changes of a gradient, but not always those of about 10%.", "Where the asymmetry is near 1, Vzz's sign and axis say little.", "The remaining notes are on the crystal's structure and ground state.", "Its volume ends 7% smaller than in the measured structure from which it began. The calculation leaves out thermal and zero-point expansion."]}, "run_times": {"this_property": ["r²SCAN+rVV10 single point with electric field gradients (76 atoms, 70 k-points): 38 s on 16 vCPUs (Intel Xeon).", "r²SCAN+rVV10 single point (76 atoms, 70 k-points): 80 s on 16 vCPUs (Intel Xeon).", "Together these used 31 vCPU-minutes."]}}